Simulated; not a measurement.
{"formula": "Sr2EuRuO6", "space_group": "P2_1/c", "property": "altermagnetism and spin splitting", "method": {"name": "r²SCAN", "program": "dft", "known_error": "Its classing of a given order agreed with a second analysis for all 137 antiferromagnets in our tests, and r²SCAN overstated the largest splitting by 40% in the one metal that we set against photoemission (Yang et al., arXiv:2405.12575)."}, "notes": ["A mean splitting is over a k-mesh with points where symmetry allows no splitting, which in our tests made it typically 5% too low, and can hide most of a small one.", "The remaining notes are on the crystal's structure and ground state.", "r²SCAN puts Eu's filled 4f levels too high, which narrows the gap of a compound of divalent Eu or closes it, and its volume can be 5% too small. It also binds trivalent Eu too weakly, by about 0.6 eV for each Eu atom beyond its usual error, in our test against measurement.", "Beside the open 4f shell of trivalent Ce, Eu or Yb, the gap in r²SCAN usually opens at the 4f levels, and was 4 to 8 times too narrow in our tests on five oxides.", "r²SCAN can choose the wrong magnetic order, or give one to a crystal that really has none."], "caution": "The crystal's structure or ground state is in some doubt; see the notes after the results.", "values": {"is_altermagnet": true, "largest_spin_moment_within_a_sphere_μB": 5.91, "wave_type": "d", "mean_splitting_in_the_top_1_eV_of_filled_states_eV": 0.014, "mean_splitting_in_the_bottom_1_eV_of_empty_states_eV": 0.007, "largest_splitting_in_those_filled_states_eV": 0.08, "is_clearly_below_other_sorts_of_order": true, "best_other_order_less_best_altermagnet_meV_per_magnetic_atom": 3.0}, "structure": {"cell": {"a": 5.786, "b": 5.887, "c": 9.987, "beta": 124.62}, "sites": [["Sr", "4e", 0.2614, 0.0408, 0.7508], ["Eu", "2a", 0, 0, 0], ["Ru", "2d", 0.5, 0, 0.5], ["O", "4e", 0.191, 0.0223, 0.2695], ["O", "4e", 0.272, 0.6929, 0.0412], ["O", "4e", 0.3543, 0.2301, 0.0444]], "relaxed_in": "r²SCAN", "starting_structure": "a calculated one from the Open Quantum Materials Database"}, "ground_state": {"method": "r²SCAN", "program": "dft", "energy_above_hull_meV_per_atom": 0, "magnetic_order": "antiferromagnetic"}, "notes_on_the_results": {"notes": ["In the calculated order, Ru spins are opposed in 2/3 of the Ru–Ru pairs at 5.79 Å and in all at 5.85 Å. In the calculated order, Eu spins are opposed in 2/3 of the Eu–Eu pairs at 5.79 Å and in all at 5.85 Å. The real crystal's pattern can be another.", "It is an altermagnet, of d-wave type. No translation or inversion takes one spin's atoms to the other's, but a twofold screw rotation does. So the two spins' bands are split, with a sign that changes across two surfaces through Γ. Of the orders that were searched, the best that isn't an altermagnet lies 3 meV per Eu or Ru atom higher. That compares the best order of each sort on the structure and k-points of the search's rougher runs, and so leaves out what each gains by relaxing. An order that alternates from cell to cell is no altermagnet. For each of the 7 distinct ways to double the cell, the one that is most like this order was also run, with no atom moved from this order's own relaxed structure. The lowest of those, which alternates across the (1 1 −1) planes, lies 3.8 meV per Eu or Ru atom higher. The energy that is given for the best other order counts the lowest of the doubled cells too.", "The splittings leave out spin–orbit coupling, and are between each band and the same band of the other spin at its k-point. The largest splitting found in the top 1 eV of the filled states is 0.080 eV, between −0.16 and −0.08 eV from the valence top, at a point near k = (0.17, 0.29, −0.57). Bands are paired in order of energy, which understates a splitting where they cross. Here k is in the reciprocal axes of the conventional cell.", "The remaining notes are on the crystal's structure and ground state.", "Its Eu has a moment of about 6 μB, which marks it as trivalent, or nearly so. The real trivalent ion has no moment in its ground state, since its orbital moment, which is left out here, cancels its spin. r²SCAN also puts its one empty majority-spin 4f level at or just above the Fermi level, which closes any real gap or makes it far too narrow.", "The ground state leaves out spin–orbit coupling, which is strong on Ru, and can change or remove the moments, and with them the order and any gap."]}, "run_times": {"this_property": ["r²SCAN single point, 8 runs (spin-polarised): from 23 s (20 atoms, 64 k-points) to 52 s (40 atoms, 32 k-points) on 16 vCPUs (AMD EPYC), summing to 5.0 min."]}}